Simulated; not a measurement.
{"film": "amorphous In–Ga–Zn oxide (In:Ga:Zn = 1:3:6)", "defect": "an oxygen vacancy", "method": "Plane-wave PAW DFT in VASP 6.6.1, with the potentials In_d, Ga_d_GW, Zn, O and H, at 450 eV, in a periodic amorphous cell of about 72 metal atoms, made self-consistent at the one k-point (¼, ¼, ¼). Each run begins with a rough one in PBEsol, which in a charged cell gives a BRMIX warning, as it starts from neutral atoms. Every run is a single point at a structure that r²SCAN relaxed in our DFT code, in a cell that a learned potential had quenched. A defect's structure is a minimum from a search about one site. It needn't be the lowest there, nor its charge the stable one. The cell has one defect for about 100 O, and a uniform background cancels any charge. Its O are matched to the perfect film's by the least movement, which also names any vacant site, and a distance from the defect is from the nearest of that site and its H. r²SCAN and LAK are meta-GGAs, and HSE06 is a screened hybrid. A quadrupole coupling, as NMR sees it, is C_Q = eQV_zz/h, where V_zz is the largest principal value in size of the electric field gradient at the nucleus, with the atoms at rest and no spin. η is that tensor's asymmetry, from 0 to 1, and near 1 the sign of C_Q means little. Q is 2.85783 for ²H, −25.58 for ¹⁷O, 772 for ¹¹⁵In, 107 for ⁷¹Ga and 122 for ⁶⁷Zn, in mb (Pyykkö, Mol. Phys. 116, 1328, 2018), the last good to 8%. The cores are frozen, so their polarisation is left out. The atoms described are any H, any hydroxyl's O, the nearest metal to any H on metal and, where electrons are trapped, the nearby metal or pair of metals whose spheres gain most s electrons in r²SCAN. Beside an H, those must also match the metals that hold the electrons in our DFT code. If that leaves no O or no metal, the most changed one is added, which is that within 4 Å whose 1s level the defect moves most, up or down. In, Ga and Zn count as bonded to O within 2.65, 2.35 and 2.5 Å, and to H within 2.45, 2.2 and 2.25, and H to O within 1.3.", "film's_making": "The film is modelled by 8 cubic, periodic and stoichiometric cells of 154 atoms, with no surface and no hydrogen of their own. A learned potential cooled each from a melt, at 10 K/ps from 1,900 to 700 K, at no pressure. r²SCAN relaxed the cells to zero pressure, though a cube keeps a shear stress of about 1 GPa, and aged them: it put a vacancy (neutral, and +2) or a proton at each O, or a hydride beside each metal atom, relaxed, undid that and relaxed again, and kept any form that was over 0.04 eV lower with no O–O or metal–metal bond. A wider search can still find lower ones. A sputtered or ALD film isn't made so, and its structure may differ.", "known_errors": "Against PySCF's r²SCAN with all electrons in 11 small molecules, the gradients at In, Ga and Zn were on average 10 to 12% too small with the usual potentials, and 2 to 4% with semicore ones, which free the next s and p shells. With either they were about 4% too small at O, and 3% too large at H. In four cells of amorphous InGaZnO₄, semicore potentials raised In's by 10%, Ga's by 9% and Zn's by 4%. No value here is corrected for that. In five defects' cells with the usual potentials, a cutoff of 600 eV or four k-points moved an element's in r²SCAN by under 1% on average. No larger cell was tried, and no second code has repeated a film.", "lab_check": "Against seven measured couplings of Zn, Ga and O in crystalline oxides and hydroxides, r²SCAN's median miss was 20%, which misses our bar of 15%, LAK's 20% and HSE06's 18%. r²SCAN's were 20 to 26% too small at three Ga, 43% at the one Zn, and up to 17% too large at three O. With semicore potentials, which we tried afterwards, its median miss was 18%. We found none at In or H, or in a film.", "series": "Quadrupole couplings: oxygen vacancies in amorphous In–Ga–Zn oxide (In:Ga:Zn = 1:3:6)", "cell": {"name": "cell 5, site 107", "atoms_with_no_defect": "In7 Ga21 Zn42 O84", "side_Å": 12.36, "film's_density_g/cm³": 5.44}, "charge": "0", "metals_about_the_vacant_site_in_the_perfect_film": "Ga2Zn", "atoms_within_4_Å_of_the_defect_or_described_below,_by_their_numbers_in_this_cell,_xyz_in_Å": "the vacant site: 0.00 0.00 0.00; Ga 25: 0.32 -0.35 -0.83; O 145: 1.15 -1.00 0.80; Ga 13: -1.53 1.11 -0.69; Zn 31: 0.27 -0.13 2.37; O 84: 1.28 0.73 -2.34; O 88: 0.22 -1.71 -2.21; O 133: 2.41 1.66 0.28; Zn 42: 3.00 -0.15 0.70; O 151: -0.75 2.60 -1.63; O 91: -2.40 2.02 0.67; O 146: -1.34 0.91 2.88; O 144: -2.95 0.32 -1.61; O 125: -0.53 -3.06 1.67; O 139: 1.44 1.44 2.93; O 119: 3.26 -1.01 -1.13; Zn 30: 2.53 2.01 -1.60; Ga 8: 1.90 2.68 1.66; Zn 57: 2.18 -0.90 -2.83; Zn 39: -3.08 0.70 2.02; O 122: -3.43 -1.01 1.24; In 4: 1.53 -3.27 1.20; Zn 49: -0.13 1.87 -3.42; O 87: 0.34 3.68 1.27", "nuclei": [{"nucleus": "¹⁷O of atom 122", "is": "the most changed O within 4 Å", "neighbours_(and_how_many_O_each_metal_has)": "Ga at 1.80 Å (4 O), Zn at 1.91 Å (4 O), Zn at 1.92 Å (5 O)", "from_the_defect_Å": 3.78, "in_the_perfect_film": "Ga at 1.84 Å (4 O), Zn at 1.95 Å (4 O), Zn at 1.97 Å (5 O), Zn at 2.35 Å (5 O)", "moved_from_there_Å": 0.66, "in_the_perfect_film_in_r²SCAN": {"C_Q_MHz": -2.63, "η": 0.96}, "C_Q_MHz": {"r²SCAN": 4.9, "LAK": 4.55, "HSE06": 5.08}, "η": {"r²SCAN": 0.61, "LAK": 0.64, "HSE06": 0.63}}, {"nucleus": "⁷¹Ga of atom 25", "is": "a metal with a share of the trapped electrons", "neighbours": "O at 1.94, 1.94 and 2.08 Å; nearest metal Ga at 2.37 Å", "from_the_defect_Å": 0.96, "in_the_perfect_film": "O at 1.83, 1.85, 1.90 and 1.91 Å; nearest metal Zn at 2.93 Å", "moved_from_there_Å": 0.98, "s_electrons_gained_in_r²SCAN": 0.13, "in_the_perfect_film_in_r²SCAN": {"C_Q_MHz": 13.5, "η": 0.3}, "C_Q_MHz": {"r²SCAN": 26.8, "LAK": 27.7, "HSE06": 27.8}, "η": {"r²SCAN": 0.67, "LAK": 0.73, "HSE06": 0.69}}, {"nucleus": "⁷¹Ga of atom 13", "is": "a metal with a share of the trapped electrons", "neighbours": "O at 1.85, 1.86 and 1.93 Å; nearest metal Ga at 2.37 Å", "from_the_defect_Å": 2.02, "in_the_perfect_film": "O at 1.83, 1.85, 1.86 and 1.89 Å; nearest metal Ga at 3.05 Å", "moved_from_there_Å": 0.22, "s_electrons_gained_in_r²SCAN": 0.09, "in_the_perfect_film_in_r²SCAN": {"C_Q_MHz": -15.9, "η": 0.91}, "C_Q_MHz": {"r²SCAN": -21.5, "LAK": -22.7, "HSE06": -22.5}, "η": {"r²SCAN": 0.87, "LAK": 0.81, "HSE06": 0.85}}], "other_atoms_within_4_Å": {"columns": "the atom (and its neighbours), its distance from the defect in Å, C_Q in MHz in the perfect film in r²SCAN, the same here in r²SCAN, LAK and HSE06, and η here in r²SCAN", "rows": ["O 145 (InGaZn2, was InZn3) 1.72 2.07 2.95 2.87 2.98 0.89", "Zn 31 (4 O, was 5 O) 2.39 -30.5 -17.0 -17.3 -17.9 0.55", "O 84 (GaZn3) 2.76 2.61 -1.27 1.32 -1.36 0.95", "O 88 (Ga2Zn2, was Ga2Zn) 2.80 5.12 -3.86 -3.72 -4.03 0.38", "O 133 (GaZn2) 2.94 5.42 4.67 4.38 4.82 0.58", "Zn 42 (4 O) 3.08 -17.9 -20.3 -20.6 -21.2 0.78", "O 151 (Ga2Zn) 3.16 5.43 5.16 4.91 5.33 0.82", "O 91 (InGaZn2) 3.21 -2.96 2.79 -2.60 2.94 0.99", "O 146 (Zn4) 3.30 1.16 -0.89 -0.89 -0.87 0.34", "O 144 (Ga2Zn) 3.37 4.72 3.79 3.59 3.88 0.31", "O 125 (In2Ga) 3.53 2.90 3.06 2.77 3.22 0.63", "O 139 (Ga2Zn) 3.57 4.43 4.82 4.54 5.02 0.37", "O 119 (InZn3, was InGaZn2) 3.60 -3.99 -1.79 -1.74 1.79 0.92", "Zn 30 (4 O) 3.60 13.1 16.4 16.6 16.8 0.94", "Ga 8 (4 O) 3.68 -10.3 -11.7 -11.8 -12.3 0.34", "Zn 57 (4 O) 3.68 19.3 -34.8 -35.0 -36.6 0.84", "Zn 39 (4 O) 3.75 -18.4 18.1 18.4 18.5 0.24", "In 4 (6 O) 3.80 115 221 219 233 0.54", "Zn 49 (5 O) 3.90 12.8 9.7 10.0 9.7 0.43", "O 87 (Ga2Zn2) 3.91 2.57 2.38 2.24 2.50 0.64"]}, "run_times": ["r²SCAN ground state, with core levels and field gradients, in VASP, 2 runs (153 to 154 atoms): 506 to 549 s each on 16 vCPUs (AMD EPYC).", "LAK ground state, with core levels and field gradients, in VASP (153 atoms): 747 s on 16 vCPUs (AMD EPYC).", "HSE06 ground state, with core levels and field gradients, in VASP (153 atoms): 2,864 s on 16 vCPUs (AMD EPYC)."]}